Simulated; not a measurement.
{"formula": "Ni5PdCu6", "space_group": "Immm", "property": "orbital make-up of the electronic states", "method": {"name": "r²SCAN, with Löwdin's projections of the states", "program": "our DFT code", "known_error": "In our tests on 61 crystals, our DFT code and VASP agreed within 0.05 eV on a centre and 1 point on a share nine times in ten, but another choice of orbitals often changes a share by 10 to 60% of itself, and typically moves a centre by 0.1 eV, or by 0.3 for an early metal's d and 0.7 for a metal's p."}, "notes": ["Our DFT code projects the states on free atoms' orbitals, made orthogonal by Löwdin's method, and our own script averages over energy, so counts and shares are approximate.", "A shell's centre is the mean energy of the middle 80% of its filled states, over all its element's atoms, and its marks are the means around their 10% and 90% points. Its count includes its share of the bonds, so a formally empty shell has one too.", "Energies are from the Fermi level, and states are counted down to −12 eV. A shell may have gaps between its marks, so its centre is a mean and needn't be a level. Weight in a distant band can pull a mark far out, and the centre too.", "Densities of states are of both spins, and are converged to about 5%, except beside narrow peaks and in dips. Those at the Fermi level are averaged over about 0.1 eV, so beside a steep edge they take in its tail.", "The rest of the states lies in shells that aren't named, such as most elements' outer s, or in no orbital, as between the atoms. Most metals' empty p shells aren't projected on, so their neighbours' counts and shares take in part of that weight."], "caution": "The crystal's structure or ground state is in some doubt; see the notes after the results.", "values": {"filled_shells": {"Ni 3d": {"electrons_per_atom": 8.9, "centre_eV": -1.48, "lower_mark_eV": -3.7, "upper_mark_eV": -0.3}, "Pd 4d": {"electrons_per_atom": 9.5, "centre_eV": -3.23, "lower_mark_eV": -5.1, "upper_mark_eV": -0.9}, "Cu 3d": {"electrons_per_atom": 9.7, "centre_eV": -2.89, "lower_mark_eV": -4.4, "upper_mark_eV": -1.2}}, "states_at_the_fermi_level_per_eV_per_atom": 0.76, "mean_states_per_eV_per_atom_in_ranges_from_the_fermi_level": {"−1.5 to 0 eV": 2.03, "−0.3 to 0 eV": 1.38, "0 to 0.3 eV": 0.6, "0 to 1.5 eV": 0.38}, "shares_at_the_fermi_level_percent": {"Ni 3d": 63, "Cu 3d": 16, "Pd 4d": 3, "the rest": 18}, "states_at_the_fermi_level_per_eV_per_atom_of_its_element": {"Ni 3d": 1.16, "Pd 4d": 0.3, "Cu 3d": 0.24}}, "structure": {"cell": {"a": 3.531, "b": 7.218, "c": 10.669}, "sites": [["Ni", "2a", 0, 0, 0], ["Ni", "4i", 0, 0, 0.3261], ["Ni", "4j", 0.5, 0, 0.1681], ["Pd", "2d", 0.5, 0, 0.5], ["Cu", "4h", 0, 0.2599, 0.5], ["Cu", "8l", 0, 0.2461, 0.1683]], "relaxed_in": "r²SCAN", "starting_structure": "a calculated one from the Alexandria database"}, "ground_state": {"method": "r²SCAN", "program": "our DFT code", "energy_above_hull_meV_per_atom": 95, "magnetic_order": "antiferromagnetic", "kind_of_order_is_decided_in_this_method": false}, "notes_on_the_results": {"notes": ["Within 1.5 eV of the Fermi level the density of states, per eV and atom and averaged over about 0.1 eV, is highest (2.49) at −1.00 eV. Within 1.5 eV of the Fermi level it is lowest (0.25) at the upper end of that range.", "The remaining notes are on the crystal's structure and ground state.", "The magnetic order is undecided, since the lowest states are too close to rank with confidence. DFT often gives a metal weak moments that the real one lacks, so this one's may not be real."]}, "run_times": {"this_property": ["Our DFT code, r²SCAN single point with density of states (12 atoms, 11×11×11 k-mesh, 21×21×21 k-mesh for the density of states, spin-polarised): 17 min on 16 vCPUs (Intel Xeon)."]}}